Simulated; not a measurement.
{"formula": "Ba2ZnHfS5", "space_group": "Cmc2_1", "property": "relaxed structure and formation energy", "method": {"name": "r²SCAN+rVV10", "program": "dft", "known_error": "On compounds with a large volume per atom in our tests, it missed measured formation enthalpies by 0.06 eV per atom and volumes by 1.7% on average. Its competing phases and elements may have used any of our builds. Put on one zero, their energies agreed within 0.13 meV per atom in nine of ten, but about one magnetic run in fifty ended in another state."}, "notes": ["A learned potential took the relaxation's first steps, and DFT finished it. No distortion of lower symmetry was looked for, except any that an order of spins or orbitals brings, so the crystal may be unstable against one.", "The values with spin–orbit coupling rest on a further run, with no atom moved. All the others leave it out.", "The hull is built from a list of measured and predicted phases of these elements, in the same method. Most of those were relaxed by a learned potential and then loosely by DFT, which in a few left the potential's cell as it was.", "In our tests the cohesive energies of 22 transition metals missed by 0.4 eV per atom on average, and a compound carries its elements' errors in proportion.", "A label such as Ba1 counts that element's sites, in the structure's order.", "The formation energy is relative to bcc Ba, hcp Zn, hcp Hf and orthorhombic S₈.", "Our list of phases has no other structure of this formula, so none was compared.", "The gap in r²SCAN+rVV10 is typically 20 to 30% too narrow, by our tests."], "values": {"formation_energy_eV_per_atom": -1.942, "energy_above_hull_meV_per_atom": 33, "cohesive_energy_eV_per_atom": 5.08, "band_gap_eV": 1.32, "gap_is_direct": false, "least_direct_gap_eV": 1.42, "density_g_per_cm3": 5.09, "volume_Å3_per_atom": 24.6, "magnetic_order": "none", "formation_energy_with_spin_orbit_eV_per_atom": -1.941, "band_gap_with_spin_orbit_eV": 1.31, "least_direct_gap_with_spin_orbit_eV": 1.4, "dimensions_of_bonding": 3, "is_polar": true, "nearest_neighbours_Å": {"Zn–S": 2.25, "Hf–S": 2.45, "Ba–S": 3.04}, "neighbours": {"Ba1": "8 S at 3.06 to 3.62 Å", "Ba2": "8 S at 3.04 to 3.54 Å", "Zn": "4 S (1 at 2.25, 2 at 2.33 and 1 at 2.58 Å) [ZnS₄, with angles of 97, 98, 115 and 120°]", "Hf": "6 S (1 at 2.45, 2 at 2.59 and 3 at 2.63 Å) [HfS₆ octahedron, angles 82 to 99°]", "S1": "2 Zn at 2.33 Å (115° apart), 1 Hf at 2.63 Å and 2 Ba at 3.54 and 3.62 Å", "S2": "2 Hf at 2.59 Å (99° apart) and 3 Ba (1 at 3.17 and 2 at 3.22 Å)", "S3": "1 Zn at 2.58 Å, 2 Hf at 2.63 Å and 3 Ba (1 at 3.31 and 2 at 3.41 Å)", "S4": "1 Hf at 2.45 Å and 4 Ba (2 at 3.15 and 2 at 3.16 Å)", "S5": "1 Zn at 2.25 Å and 4 Ba (2 at 3.04 and 2 at 3.06 Å)"}, "shortest_distances_of_other_pairs_Å": {"Zn–Hf": 3.46, "Ba–Zn": 3.92, "Ba–Ba": 3.94, "Zn–Zn": 3.94, "Hf–Hf": 3.94, "Ba–Hf": 3.99}, "lowest_mixture_of_other_formulas": [{"formula": "Ba4HfS6", "space_group": "R-3c", "share_of_atoms": 0.407, "formation_energy_eV_per_atom": -2.35, "structure_is_by_analogy": true}, {"formula": "BaHfS3", "space_group": "Pnma", "share_of_atoms": 0.37, "formation_energy_eV_per_atom": -2.164, "structure_is_from": "the Materials Project"}, {"formula": "ZnS", "space_group": "F-43m", "share_of_atoms": 0.222, "formation_energy_eV_per_atom": -0.973, "structure_is_from": "the Materials Project"}], "energy_above_that_mixture_meV_per_atom": 33}, "structure": {"cell": {"a": 3.94, "b": 17.849, "c": 12.592}, "sites": [["Ba", "4a", 0, 0.1128, 0], ["Ba", "4a", 0, 0.1273, 0.3781], ["Zn", "4a", 0, 0.443, 0.2429], ["Hf", "4a", 0, 0.2086, 0.6736], ["S", "4a", 0, 0.0627, 0.6437], ["S", "4a", 0, 0.2881, 0.0408], ["S", "4a", 0, 0.3063, 0.3105], ["S", "4a", 0, 0.3457, 0.6857], ["S", "4a", 0, 0.499, 0.4028]], "relaxed_in": "r²SCAN+rVV10", "before_relaxation": {"source": "a calculated one from the Alexandria database", "space_group": "Cmc2_1", "cell": {"a": 3.975, "b": 18.22, "c": 12.717}, "sites": [["Ba", "4a", 0, 0.1144, 0], ["Ba", "4a", 0, 0.1257, 0.3789], ["Zn", "4a", 0, 0.4388, 0.2441], ["Hf", "4a", 0, 0.2097, 0.6736], ["S", "4a", 0, 0.067, 0.6443], ["S", "4a", 0, 0.2875, 0.0416], ["S", "4a", 0, 0.3042, 0.3098], ["S", "4a", 0, 0.3449, 0.6859], ["S", "4a", 0, 0.497, 0.4024]]}}, "notes_on_the_results": {"notes": ["Through its 8 S, Ba1 shares faces with 3 Ba, edges with 3 Ba, 2 Zn and 3 Hf, and corners with 4 Ba, 2 Zn and 3 Hf. Through its 8 S, Ba2 shares faces with 3 Ba and 1 Hf, edges with 3 Ba and 2 Hf, and corners with 4 Ba, 5 Zn and 2 Hf. Through its 4 S, Zn shares edges with 2 Ba and 2 Hf, and corners with 7 Ba and 2 Zn (Zn–S–Zn 115°). Through its 6 S, Hf shares a face with 1 Ba, edges with 5 Ba, 2 Zn and 2 Hf, and corners with 5 Ba.", "No moments survive from a start with parallel spins.", "The band gap is indirect, from Γ to the zone-boundary point k = (0, 1, 0). The least direct gap lies at Γ. Here k is in the reciprocal axes of the conventional cell."]}, "run_times": {"relaxation_and_ground_state": ["The learned potential PET-MAD, first guess at the structure, which DFT may not use (18 atoms): 12 s on 4 vCPUs (AMD EPYC).", "r²SCAN+rVV10 single point, 2 runs (18 atoms): 24 s (20 k-points) and 48 s (24 k-points, spin-polarised) on 4 vCPUs (AMD EPYC).", "r²SCAN+rVV10 single point (18 atoms, 120 k-points): 15 s on 16 vCPUs (AMD EPYC).", "r²SCAN+rVV10 relaxation (18 atoms, 24 k-points, 6 steps): 19 s on 16 vCPUs (AMD EPYC).", "r²SCAN+rVV10 single point with band energies (18 atoms, 24 k-points, bands at 48 k-points): 30 s on 16 vCPUs (AMD EPYC).", "r²SCAN+rVV10 single point with band energies (18 atoms, 24 k-points, bands at 8 k-points): 31 s on 4 vCPUs (AMD EPYC).", "r²SCAN+rVV10+SOC single point with band energies (18 atoms, 20 k-points, bands at 12 k-points): 28 s on 16 vCPUs (AMD EPYC).", "Together these used 32 vCPU-minutes."]}}